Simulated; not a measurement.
{"formula": "Y2PtAg", "space_group": "P2_1/m", "property": "relaxed structure and formation energy", "method": {"name": "r²SCAN", "program": "dft", "known_error": "On alloys and other crystals with few anions or none in our tests, it missed measured formation enthalpies by 0.05 eV per atom and volumes by 1.5% on average. Its competing phases and elements may have used one too. Put on one zero, their energies agreed within 0.13 meV per atom in nine of ten, but about one magnetic run in fifty ended in another state."}, "notes": ["A learned potential took the relaxation's first steps, and DFT finished it. No distortion of lower symmetry was looked for, except any that an order of spins or orbitals brings, so the crystal may be unstable against one.", "The values with spin–orbit coupling rest on a further run, with no atom moved. All the others leave it out.", "The hull is built from a list of measured and predicted phases of these elements, in the same method. Most of those were relaxed by a learned potential and then loosely by DFT, which in a few left the potential's cell as it was.", "In our tests the cohesive energies of 22 transition metals missed by 0.4 eV per atom on average, and a compound carries its elements' errors in proportion.", "The states at the Fermi level are averaged over about 0.1 eV.", "A label such as Y1 counts that element's sites, in the structure's order.", "The formation energy is relative to hcp Y (ferromagnetic in r²SCAN, unlike the real metal; the moments lower it by about 40 meV per atom), fcc Pt and fcc Ag."], "caution": "Some of these results are doubtful; see the notes after them.", "values": {"formation_energy_eV_per_atom": -0.851, "energy_above_hull_meV_per_atom": 0, "cohesive_energy_eV_per_atom": 5.05, "band_gap_eV": 0.0, "states_at_fermi_level_per_eV_per_atom": 0.59, "unenhanced_sommerfeld_coefficient_mJ_per_K2_per_mol_of_atoms": 1.39, "density_g_per_cm3": 8.59, "volume_Å3_per_atom": 23.23, "magnetic_order": "none", "formation_energy_with_spin_orbit_eV_per_atom": -0.842, "band_gap_with_spin_orbit_eV": 0.0, "states_at_fermi_level_with_spin_orbit_per_eV_per_atom": 0.59, "dimensions_of_bonding": 3, "is_polar": false, "nearest_neighbours_Å": {"Pt–Ag": 2.93, "Y–Pt": 2.96}, "neighbours": {"Y1": "4 Pt (1 at 2.96, 2 at 3.00 and 1 at 3.11 Å), 3 Ag at 3.05 Å and 7 Y at 3.65 to 3.84 Å", "Y2": "3 Pt at 2.99 Å, 4 Ag (1 at 3.00, 1 at 3.02 and 2 at 3.07 Å) and 3 Y (2 at 3.64 and 1 at 3.65 Å)", "Pt": "2 Ag at 2.93 Å and 7 Y at 2.96 to 3.11 Å", "Ag": "2 Pt at 2.93 Å and 7 Y at 3.00 to 3.07 Å"}, "lowest_mixture_of_other_formulas": [{"formula": "Y4Pt3Ag", "space_group": "Pm", "share_of_atoms": 0.667, "formation_energy_eV_per_atom": -1.104, "structure_is_by_analogy": true}, {"formula": "YAg", "space_group": "Pm-3m", "share_of_atoms": 0.333, "formation_energy_eV_per_atom": -0.323, "structure_is_from": "the Materials Project"}], "energy_above_that_mixture_meV_per_atom": -8}, "structure": {"cell": {"a": 5.708, "b": 4.599, "c": 7.547, "beta": 110.23}, "sites": [["Y", "2e", 0.2137, 0.25, 0.4359], ["Y", "2e", 0.2367, 0.25, 0.9247], ["Pt", "2e", 0.6619, 0.25, 0.2917], ["Ag", "2e", 0.6777, 0.25, 0.7906]], "relaxed_in": "r²SCAN", "before_relaxation": {"source": "a guess, made by putting other elements into another crystal's structure, and relaxing or resizing it with learned potentials", "space_group": "P2_1/m", "cell": {"a": 5.824, "b": 4.577, "c": 7.458, "beta": 110.82}, "sites": [["Y", "2e", 0.2089, 0.25, 0.4327], ["Y", "2e", 0.2386, 0.25, 0.9236], ["Pt", "2e", 0.6611, 0.25, 0.2937], ["Ag", "2e", 0.676, 0.25, 0.7893]]}}, "notes_on_the_results": {"notes": ["Learned potentials relaxed some other structures of this formula and put them higher, and DFT didn't calculate them, so one may still be lower. The nearest is in space group Fm-3m, and is estimated to lie about 35 meV per atom higher.", "The relaxed crystal is itself among the listed phases, one built by analogy with a form of Nd₂PtAg.", "No lower state came from starting with parallel or opposed spins."]}, "run_times": {"relaxation_and_ground_state": ["The learned potential PET-MAD, first guess at the structure, which DFT may not use (8 atoms): 14 s on 4 vCPUs (AMD EPYC).", "r²SCAN single point, 3 runs (8 atoms): from 14 s (200 k-points, light settings) to 16 s (54 k-points, spin-polarised) on 4 vCPUs (AMD EPYC), summing to 45 s.", "r²SCAN single point, 9 runs: from 8 s (8 atoms, 200 k-points, spin-polarised, light settings) to 23 s (16 atoms, 100 k-points, spin-polarised, light settings) on 16 vCPUs (AMD EPYC), summing to 2.3 min.", "r²SCAN relaxation (8 atoms, 210 k-points, 6 steps): 14 s on 16 vCPUs (AMD EPYC).", "r²SCAN single point with band energies (8 atoms, 240 k-points, bands at 335 k-points): 19 s on 16 vCPUs (AMD EPYC).", "r²SCAN single point with density of states (8 atoms, 96 k-points, 768-point k-mesh for the density of states): 10 s on 16 vCPUs (AMD EPYC).", "r²SCAN+SOC single point with density of states (8 atoms, 96 k-points, 768-point k-mesh for the density of states): 36 s on 16 vCPUs (AMD EPYC).", "Together these used 61 vCPU-minutes."]}}